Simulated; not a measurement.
{"formula": "K3US4", "space_group": "P2/c", "property": "magnetic ground state among collinear orders", "method": {"name": "r²SCAN+rVV10", "program": "dft", "known_error": "On compounds of Ce, Yb and the actinides in our tests, it told rightly whether a magnet has a net moment or is an antiferromagnet in 29 of 41, and gave moments to 30 of 43 that have no magnetic order. Its competing phases and elements may have used any of our builds. Put on one zero, their energies agreed within 0.13 meV per atom in nine of ten, but about one magnetic run in fifty ended in another state."}, "notes": ["The moments are spins alone, and a site's is that within a sphere whose radius is about 0.4 of its atom's shortest bond.", "A label such as S1 counts that element's sites, in the structure's order.", "The values with spin–orbit coupling rest on a further run, with no atom moved and the spins started along c. All the others leave it out. A small change in an actinide's spin doesn't show that the coupling matters little.", "A partly filled 5f shell has several states in r²SCAN, and a calculation can end in one that is up to 0.1 eV per atom above the lowest, with another gap and another ranking of the magnetic orders.", "The moments on uranium are the spins alone, without the orbital moment, which opposes the spin and is usually as large or larger. The real moments on uranium, and their order, may be quite different, or they may vanish.", "r²SCAN puts the filled 5f levels of uranium too high and the empty ones too low, so the real gap may be much wider than r²SCAN's.", "With spin–orbit coupling a gap in r²SCAN+rVV10 is usually too narrow, so it needn't be nearer the real one than the gap without."], "caution": "Some of these results are doubtful; see the notes after them.", "values": {"magnetic_order": "antiferromagnetic", "kind_of_order_is_decided_in_this_method": true, "net_moment_μB_per_formula_unit": 0.0, "site_moments_μB": {"U": [1.19, -1.19], "S1": [0.05, -0.05]}, "with_spin_orbit": {"sizes_of_spin_moments_μB": {"U": 1.08}}, "without_it_on_the_same_k_points": {"sizes_of_spin_moments_μB": {"U": 1.19}}, "list_of_orders": [{"order": "spins opposed in all of the U–U pairs at 4.17 Å, none at 7.47 Å and none at 7.61 Å", "energy_meV_per_magnetic_atom": -6.8}, {"order": "spins opposed in all of the U–U pairs at 4.17 Å, all at 7.47 Å and none at 7.61 Å", "energy_meV_per_magnetic_atom": -6.8}, {"order": "the ground state's order (spins opposed in all of the U–U pairs at 4.17 Å, all at 7.47 Å and all at 7.61 Å)", "energy_meV_per_magnetic_atom": -6.7}, {"order": "spins opposed in all of the U–U pairs at 4.17 Å, none at 7.47 Å and all at 7.61 Å", "energy_meV_per_magnetic_atom": -6.7}, {"order": "parallel spins", "energy_meV_per_magnetic_atom": 0}]}, "structure": {"cell": {"a": 7.674, "b": 8.683, "c": 7.171, "beta": 109.56}, "sites": [["K", "2e", 0, 0.1169, 0.25], ["K", "2e", 0, 0.613, 0.25], ["K", "2f", 0.5, 0.3852, 0.25], ["U", "2f", 0.5, 0.8773, 0.25], ["S", "4g", 0.2801, 0.3269, 0.5425], ["S", "4g", 0.3063, 0.0998, 1.0003]], "relaxed_in": "r²SCAN+rVV10", "starting_structure": "a calculated one from the Alexandria database"}, "ground_state": {"method": "r²SCAN+rVV10", "program": "dft", "energy_above_hull_meV_per_atom": 0}, "notes_on_the_results": {"notes": ["By their coarse meshes of k-points, the list's energies can be several meV off.", "Spins are opposed in all of the U–U pairs at 4.17 Å. The spins form alternating (001) layers, 3.4 Å apart.", "This is the lowest state found from ten collinear starts. The list's distances and energies, per U, are from rougher runs with fewer k-points, on the structure relaxed from parallel spins. With the full k-points, and relaxed only where that promised a gain, this state lies 6.7 meV per U below parallel spins. Relaxing this order promised next to no gain, so its structure is the one to which the parallel start relaxed. The order that is lowest in the list has no final run to set against this one, so the pattern of the opposed spins is in doubt. The list leaves out further states, from −3.4 up."]}}